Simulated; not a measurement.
{"formula": "BaPt2P3", "space_group": "P2_1/c", "property": "phonon spectrum", "method": {"name": "harmonic phonons by finite displacements in r²SCAN", "program": "The DFT code for the forces and phonopy 4.13 for the interpolation, with our own scripts for the force constants and sums", "known_error": "In our tests of r²SCAN on insulators without moments, the highest optical frequency at Γ, without any longitudinal shift, was typically 1.3% from the measured one (91 crystals) and the entropy at 298 K 1.2% (62), with nine in ten within about 6 and 4%, but one soft polar mode was 30% too low."}, "notes": ["The force constants are from frozen waves at 8 distinct wavevectors, on a superlattice that is at least 11 Å across.", "The LO–TO splitting is from Born charges and ε∞ found by perturbation theory with r²SCAN.", "The sums over the modes are given whether or not the crystal survives to each temperature, and leave out anharmonicity and thermal expansion.", "An instability between the calculated wavevectors could be missed, as could a weak one to a uniform strain.", "The Debye temperature is that of a Debye spectrum with the same mean frequency, and can lie far from the usual one, which rests on the sound waves.", "The dispersion's lines are in the reciprocal axes of the conventional cell, and run from Γ up to the wave that doubles the primitive cell. A point with * is interpolated, which is least sure for the lowest branches, and can make a real mode imaginary. At ζ = 0 the longitudinal modes have their shift for that direction.", "Wavevectors q are in the reciprocal axes of the conventional cell.", "The values leave out spin–orbit coupling."], "caution": "The crystal's structure or ground state is in some doubt; see the notes after the results.", "structure": {"cell": {"a": 8.365, "b": 5.802, "c": 11.7, "beta": 106.78}, "sites": [["Ba", "4e", 0.2403, 0.0861, 0.3521], ["Pt", "2a", 0, 0, 0], ["Pt", "2b", 0.5, 0, 0], ["Pt", "4e", 0.3384, 0.5161, 0.1613], ["P", "4e", 0.0693, 0.1207, 0.5699], ["P", "4e", 0.2757, 0.6158, 0.5829], ["P", "4e", 0.4551, 0.1522, 0.1746]], "relaxed_in": "r²SCAN", "starting_structure": "a calculated one from the Materials Project"}, "values": {"has_imaginary_modes": false, "highest_frequency_cm-1": 494, "optical_frequencies_at_gamma_cm-1": [32, 35, 36, 44, 44, 46, 58, 58, 59, 60, 72, 73, 77, 78, 83, 92, 92, 93, 97, 99, 106, 107, 109, 111, 118, 122, 127, 132, 135, 143, 144, 148, 149, 200, 204, 229, 232, 250, 253, 255, 256, 282, 287, 296, 299, 302, 302, 341, 349, 356, 357, 361, 363, 380, 381, 382, 384, 391, 394, 411, 434, 446, 447, 447, 456, 478, 481, 488, 493], "frequencies_at_zone_boundary_cm-1": {"q = (1/2, 0, 0)": [28, 30, 32, 36, 38, 40, 41, 43, 49, 50, 58, 65, 66, 66, 73, 74, 82, 85, 87, 88, 93, 97, 97, 98, 102, 109, 115, 117, 129, 130, 131, 132, 144, 145, 146, 148, 200, 204, 237, 238, 241, 243, 253, 255, 276, 289, 289, 298, 304, 307, 342, 346, 350, 360, 363, 364, 374, 378, 385, 386, 395, 397, 403, 435, 435, 447, 448, 464, 475, 481, 490, 492], "q = (0, 0, 1/2)": [30, 30, 34, 34, 39, 39, 41, 41, 50, 50, 58, 58, 63, 63, 73, 73, 83, 83, 89, 89, 93, 93, 104, 104, 109, 109, 113, 113, 126, 126, 140, 140, 144, 144, 146, 146, 202, 202, 230, 230, 251, 251, 257, 257, 283, 283, 297, 297, 303, 303, 345, 345, 356, 356, 362, 362, 381, 381, 384, 384, 392, 392, 422, 422, 446, 446, 454, 454, 480, 480, 491, 491], "q = (1/2, 0, 1/2)": [30, 30, 37, 37, 42, 42, 44, 44, 54, 54, 59, 59, 65, 65, 70, 70, 82, 82, 83, 83, 95, 95, 101, 101, 109, 109, 114, 114, 127, 127, 140, 140, 142, 142, 147, 147, 202, 202, 237, 237, 242, 242, 254, 254, 280, 280, 298, 298, 305, 305, 343, 343, 356, 356, 364, 364, 376, 376, 385, 385, 396, 396, 414, 414, 447, 447, 455, 455, 478, 478, 491, 491], "q = (0, 1/2, 1/2)": [33, 33, 40, 40, 41, 41, 50, 50, 61, 61, 63, 63, 70, 70, 78, 78, 87, 87, 102, 102, 108, 108, 109, 109, 113, 113, 116, 116, 120, 120, 144, 144, 146, 146, 162, 162, 182, 182, 228, 228, 251, 251, 269, 269, 275, 275, 285, 285, 292, 292, 341, 341, 348, 348, 377, 377, 389, 389, 402, 402, 409, 409, 417, 417, 420, 420, 458, 458, 480, 480, 494, 494], "q = (1/2, 1/2, 1/2)": [33, 33, 40, 40, 49, 49, 55, 55, 59, 59, 65, 65, 73, 73, 77, 77, 84, 84, 100, 100, 109, 109, 110, 110, 114, 114, 114, 114, 117, 117, 143, 143, 150, 150, 160, 160, 181, 181, 238, 238, 240, 240, 270, 270, 273, 273, 288, 288, 291, 291, 337, 337, 352, 352, 377, 377, 386, 386, 397, 397, 412, 412, 414, 414, 424, 424, 458, 458, 481, 481, 492, 492], "q = (0, 1/2, 0)": [34, 34, 35, 35, 43, 43, 49, 49, 60, 60, 62, 62, 70, 70, 78, 78, 99, 99, 104, 104, 107, 107, 109, 109, 113, 113, 114, 114, 116, 116, 140, 140, 153, 153, 158, 158, 183, 183, 227, 227, 252, 252, 268, 268, 279, 279, 284, 284, 292, 292, 340, 340, 349, 349, 378, 378, 389, 389, 400, 400, 410, 410, 416, 416, 422, 422, 458, 458, 480, 480, 494, 494], "q = (1/2, 1/2, 0)": [35, 35, 39, 39, 49, 49, 55, 55, 61, 61, 70, 70, 73, 73, 75, 75, 83, 83, 98, 98, 106, 106, 110, 110, 113, 113, 115, 115, 119, 119, 142, 142, 155, 155, 157, 157, 182, 182, 238, 238, 241, 241, 267, 267, 277, 277, 285, 285, 292, 292, 337, 337, 353, 353, 376, 376, 387, 387, 397, 397, 410, 410, 418, 418, 422, 422, 458, 458, 481, 481, 492, 492]}, "dispersion_cm-1": {"(ζ, 0, 0)": {"ζ = 0": [0, 0, 0, 32, 36, 37, 44, 45, 46, 58, 59, 59, 60, 72, 75, 77, 78, 84, 92, 92, 93, 97, 100, 107, 108, 109, 111, 118, 122, 127, 132, 135, 143, 144, 148, 149, 200, 205, 229, 232, 252, 253, 255, 256, 282, 287, 297, 299, 302, 302, 341, 349, 356, 357, 361, 363, 380, 381, 382, 385, 391, 394, 411, 434, 446, 447, 447, 456, 478, 481, 488, 493], "ζ = 1/4*": [20, 26, 35, 35, 37, 42, 45, 47, 49, 53, 53, 60, 63, 70, 70, 75, 80, 83, 88, 91, 93, 98, 99, 100, 106, 108, 111, 114, 123, 128, 140, 141, 142, 143, 145, 147, 200, 204, 232, 234, 247, 248, 255, 257, 278, 285, 295, 300, 302, 305, 341, 347, 353, 358, 363, 363, 377, 378, 385, 385, 393, 395, 417, 419, 446, 447, 451, 459, 477, 481, 489, 493], "ζ = 1/2": [28, 30, 32, 36, 38, 40, 41, 43, 49, 50, 58, 65, 66, 66, 73, 74, 82, 85, 87, 88, 93, 97, 97, 98, 102, 109, 115, 117, 129, 130, 131, 132, 144, 145, 146, 148, 200, 204, 237, 238, 241, 243, 253, 255, 276, 289, 289, 298, 304, 307, 342, 346, 350, 360, 363, 364, 374, 378, 385, 386, 395, 397, 403, 435, 435, 447, 448, 464, 475, 481, 490, 492]}, "(0, ζ, 0)": {"ζ = 0": [0, 0, 0, 35, 36, 40, 44, 45, 51, 58, 59, 59, 60, 72, 73, 78, 78, 83, 92, 92, 93, 99, 100, 106, 107, 109, 111, 118, 122, 127, 132, 135, 143, 144, 148, 149, 201, 204, 229, 232, 250, 253, 255, 256, 282, 287, 296, 299, 302, 304, 341, 349, 356, 357, 361, 363, 380, 381, 384, 384, 391, 394, 411, 434, 446, 447, 447, 456, 478, 481, 488, 493], "ζ = 1/4*": [14, 33, 36, 39, 40, 42, 45, 50, 57, 59, 59, 65, 66, 72, 74, 84, 91, 93, 93, 96, 98, 98, 105, 107, 108, 112, 116, 116, 124, 125, 132, 134, 141, 147, 154, 156, 190, 193, 228, 230, 249, 254, 260, 264, 280, 284, 289, 293, 298, 300, 340, 345, 350, 352, 369, 369, 386, 387, 391, 392, 395, 396, 411, 429, 440, 442, 451, 457, 479, 479, 491, 493], "ζ = 1/2": [34, 34, 35, 35, 43, 43, 49, 49, 60, 60, 62, 62, 70, 70, 78, 78, 99, 99, 104, 104, 107, 107, 109, 109, 113, 113, 114, 114, 116, 116, 140, 140, 153, 153, 158, 158, 183, 183, 227, 227, 252, 252, 268, 268, 279, 279, 284, 284, 292, 292, 340, 340, 349, 349, 378, 378, 389, 389, 400, 400, 410, 410, 416, 416, 422, 422, 458, 458, 480, 480, 494, 494]}, "(0, 0, ζ)": {"ζ = 0": [0, 0, 0, 32, 36, 36, 44, 45, 46, 58, 59, 60, 61, 72, 76, 77, 78, 83, 92, 92, 93, 97, 104, 107, 107, 109, 111, 118, 125, 127, 132, 135, 143, 144, 148, 149, 200, 205, 229, 232, 252, 253, 255, 256, 282, 287, 296, 300, 302, 302, 342, 349, 356, 357, 361, 363, 380, 381, 382, 386, 391, 394, 411, 434, 446, 447, 447, 456, 478, 482, 488, 493], "ζ = 1/4*": [16, 22, 28, 33, 34, 37, 43, 43, 45, 57, 59, 59, 61, 69, 70, 79, 82, 85, 89, 90, 95, 98, 101, 103, 105, 110, 112, 118, 124, 126, 135, 140, 143, 144, 147, 148, 201, 204, 230, 231, 252, 252, 256, 257, 282, 285, 296, 299, 301, 303, 343, 348, 355, 357, 362, 363, 380, 381, 383, 385, 391, 393, 414, 430, 445, 447, 451, 456, 478, 481, 489, 493], "ζ = 1/2": [30, 30, 34, 34, 39, 39, 41, 41, 50, 50, 58, 58, 63, 63, 73, 73, 83, 83, 89, 89, 93, 93, 104, 104, 109, 109, 113, 113, 126, 126, 140, 140, 144, 144, 146, 146, 202, 202, 230, 230, 251, 251, 257, 257, 283, 283, 297, 297, 303, 303, 345, 345, 356, 356, 362, 362, 381, 381, 384, 384, 392, 392, 422, 422, 446, 446, 454, 454, 480, 480, 491, 491]}}, "density_of_states": {"bin_width_cm-1": 25, "percent_of_modes": [0, 10, 10, 9, 12, 7, 3, 2, 1, 5, 4, 7, 1, 3, 5, 8, 4, 3, 2, 6]}, "mean_frequency_cm-1": 220, "mean_frequency_by_element_cm-1": {"Ba": 69, "Pt": 118, "P": 338}, "debye_temperature_of_the_mean_frequency_K": 422, "widest_gap_cm-1": 30, "branch_groups": [{"branches": 36, "range_cm-1": [0, 162], "kinetic_energy_percent": {"Pt": 62, "Ba": 33}}, {"branches": 2, "range_cm-1": [181, 208], "kinetic_energy_percent": {"P": 84}}, {"branches": 12, "range_cm-1": [227, 307], "kinetic_energy_percent": {"P": 93}}, {"branches": 18, "range_cm-1": [337, 464], "kinetic_energy_percent": {"P": 95}}, {"branches": 2, "range_cm-1": [475, 482], "kinetic_energy_percent": {"P": 99}}, {"branches": 2, "range_cm-1": [488, 494], "kinetic_energy_percent": {"P": 100}}], "zero_point_energy_meV_per_atom": 40.9, "vibrational_free_energy_meV_per_atom": {"50 K": 40, "100 K": 35, "200 K": 16, "298 K": -13, "600 K": -142, "1000 K": -371}, "vibrational_entropy_J_per_K_mol_atoms": {"50 K": 5.3, "100 K": 12.5, "200 K": 23.9, "298 K": 32.2, "600 K": 48.5, "1000 K": 61.0}, "isochoric_heat_capacity_J_per_K_mol_atoms": {"50 K": 7.7, "100 K": 13.3, "200 K": 19.5, "298 K": 22.1, "600 K": 24.1, "1000 K": 24.6}, "isochoric_specific_heat_at_298_K_J_per_g_K": 0.213, "mean_on_site_force_constant_N_per_m": {"Ba": 52, "Pt": 216, "P": 229}, "rms_displacement_along_one_axis_at_298_K_Å": {"Ba": 0.143, "Pt": 0.083, "P": 0.08}, "rms_displacement_along_one_axis_at_0_K_Å": {"Ba": 0.047, "Pt": 0.031, "P": 0.045}, "rms_displacement_by_axis_at_298_K_Å": {"Ba": {"a": 0.118, "b": 0.18, "c": 0.112}, "Pt": {"a": 0.084, "b": 0.076, "c": 0.093}, "P": {"a": 0.081, "b": 0.068, "c": 0.097}}}, "ground_state": {"method": "r²SCAN", "program": "dft", "energy_above_hull_meV_per_atom": 0, "magnetic_order": "none"}, "notes_on_the_results": {"notes": ["The optical frequencies at Γ are without the shift of the longitudinal modes, which takes none above the highest.", "The zone's boundary is listed only where a wave doubles the cell. The softest mode there has 63% of its kinetic energy on Ba and 31% on Pt. Ba moves furthest.", "The remaining notes are on the crystal's structure and ground state.", "In r²SCAN, a gap as narrow as this crystal's is often half the real one, or less."]}, "run_times": {"this_property": ["r²SCAN single point, 174 runs: from 25 s (24 atoms, 128 k-points) to 2.1 min (48 atoms, 64 k-points) on 16 vCPUs (AMD EPYC), summing to 3.7 h.", "r²SCAN DFPT permittivity and Born charges with their ground state (24 atoms, 80 k-points, further k-points of its own for the field's response): 6.3 min on 16 vCPUs (AMD EPYC).", "phonopy, phonon spectrum and thermal properties from given force constants (24 atoms): 6 s on 4 vCPUs (AMD EPYC).", "phonopy, phonon density of states from given force constants (24 atoms): 3 s on 4 vCPUs (AMD EPYC).", "phonopy, phonon dispersion from given force constants (24 atoms): 3 s on 4 vCPUs (AMD EPYC).", "Together these used 61 vCPU-hours."]}}